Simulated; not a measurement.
{"property": "capture of carriers at a defect's level", "host": "wurtzite GaN", "formula": "GaN", "space_group": "P6_3mc", "defect": "Ge on a site of Ga next to O on a site of N", "symbol": "Ge_Ga–O_N", "level": "(+2/+1)", "series": ["Capture at the levels of Ge_Ga–O_N in wurtzite GaN", "Capture at the (+2/+1) level of Ge_Ga in wurtzite GaN, alone and with a neighbouring defect", "Capture at the (+2/+1) level of O_N in wurtzite GaN, alone and with a neighbouring defect"], "method": "Every value is calculated by DFT, and not measured, in our plane-wave PAW DFT code. Each is under its method's name: the screened hybrid HSE06; DD-r²SCAN, which is r²SCAN with a share of 1/ε∞ = 0.184 of unscreened exact exchange; the middle-range hybrid HISS; or plain r²SCAN, whose gap is too narrow. The cell has 156 sites, on r²SCAN's lattice, with one mean-value k-point and smooth cutoffs centred on 510 eV (HSE06 and HISS) and 540 eV (DD-r²SCAN and r²SCAN). Each charge's start came from a search of many sites, shapes and spins in r²SCAN and HSE06, on an earlier build. HSE06 relaxed those starts. To find two states that a downhill path joins, one charge's structure is then given the other charge and relaxed. Each method relaxed both states at those spins, and followed each along the line through the minima, with closed shells kept unpolarised. Lower electronic states were searched for at both minima's structures, and not at the other points. The points take a looser SCF tolerance than the default, which moved a test's energy by under 0.2 meV. Where the carrier leaves its orbital on the defect, the difference of the two curves is extended as a straight line. Levels have Kumagai and Oba's correction (Phys. Rev. B 89, 195205), and count from that method's own band edges. The ions beyond the cell are added, as a second vibration that a point charge displaces, to the relaxation energies, Huang–Rhys factors, light, barriers and cross-sections. Cross-sections follow Alkauskas, Yan and Van de Walle (Phys. Rev. B 90, 075202), on each method's anharmonic curves. All take HSE06's electron–phonon coupling with the bands within 26 meV of the edge, uncorrected for the cell's charge, and a point charge's Sommerfeld factor at HSE06's harmonic mean mass. That analysis is by our own code. There is no spin–orbit coupling, dispersion term, vibrational entropy or narrowing of the gap by vibrations.", "lab_check": {"result": "This kind missed most of the marks that were set before it was compared with measurements. Only its levels passed. The figures are HSE06's, mostly for Si, Ge and GaN, and no gate oxide or silicon nitride was checked.", "levels": "Passed in HSE06 and DD-r²SCAN, and missed in the other two. 55 of 57 were found, and missed by 0.13 eV on average (10% of the gap), and by up to 0.67. DD-r²SCAN's missed by 0.13, HISS's by 0.18 and r²SCAN's by 0.28. Differences within a host missed by 0.14 eV, which is 90% of their mean size, though those over 0.2 eV had the right sign in 93% of pairs. The only three in oxides (Ga₂O₃ and ZnO) were all about 0.4 eV too shallow (34 to 71% of their depth). HSE06's gaps of GaN and AlN are 8% too narrow, and the other hybrids' 5 to 16% too wide. Oxides' gaps may be further off.", "relaxation_energies": "Missed. 20 were too large by 0.17 eV on average (53% of the measured mean), as an offset and not a factor, and the other hybrids' were larger still. In GaN about 0.07 eV of that comes from how the measured ones are defined. Changes within a host were good to 28%, and those over 0.1 eV had the right sign in 96% of pairs. Ten phonon energies were 37% too low, largely as they leave out the ions beyond the cell.", "light": "Missed. All 16 energies were too low, by 0.45 eV on average (17%; DD-r²SCAN's missed by 12% and HISS's by 11%) and by up to 1.3 in ZnO, though changes over 0.2 eV within a host all had the right sign. Ten widths in GaN were within 11% on average, but their order was unreliable.", "cross_sections": "Missed badly. 30 of 44 got a value. The 16 that release under three times their relaxation energy were off by a median factor of 10, and by up to 10⁵. The other 14 were off by a median factor of about 6,000, and by up to 10¹⁰ or more, nearly all too low, as were all 7 at attractive centres.", "barriers": "Missed. The cross-sections' own had a value for only 11, which missed by 0.02 eV on average, or as much as their size. Of the 16 classical barriers on the curves, 8 were under 0.1 eV, and the rest were 0.12 to 2.3 eV. So a high barrier or a small cross-section here doesn't show that the real capture is slow."}, "known_error": "A random sample, of 69 levels of 25 defects, was repeated in HSE06 in a cell about twice as large, at one k-point. In gaps over 2 eV the levels moved by 0.3% of the gap on average, the relaxation energies by 1.5% of their mean and the barriers by 5% of theirs. In narrower gaps those were 1.3%, 7% and 27%, the last mostly in a few cases. Cross-sections typically moved under twofold, but at worst by over 10⁵ (in Ge). By the later, fuller set of those repeats, about one in nine distances between the minima, and one in seven Huang–Rhys factors, moved by 10% or more. Searching 26 crossings in all coordinates changed their barriers by about 20% of their mean, and lowered 5 by over 0.1 eV. In a small cell, VASP's HSE06 repeated 172 sums of the two relaxation energies to 0.3% of their mean in the wider gaps, and to 0.5% in the narrower. In one more it ended in another electronic state, and was 55% higher. A barrier that rests on an extended curve is rough. Searching 61 defects again, with three times the random moves, found a lower state at 7 of their 183 stable charges (4%).", "definitions": "Q is the mass-weighted distance along the straight line from the higher charge's minimum (x = 0) to the lower's (x = 1). A charge's relaxation energy is its energy at the other's structure above its own minimum. Its phonon energy is from the cell's curvature along Q about that minimum, and its Huang–Rhys factor counts the phonons in its relaxation. A barrier on the curves is the least classical energy at which the two states meet, with the carrier at its band's edge. Tunnelling or a crossing off the line can make a real activation energy far lower, and a repulsive centre's field adds to it. Marcus's is (released − λ)²/4λ, for the mean relaxation energy λ, where the two are within twofold. A capture is inverted if it releases more than the final charge's relaxation energy. Light's energies are vertical ones, between the level and that band's edge. They're given where they lie in the gap and both charges keep the carrier on the defect, and don't show that it glows. A width is at half height, for a Gaussian. It takes one vibration along the line for all those in the cell, and so is narrower than they would give wherever soft and stiff ones both take part. A cross-section is for direct capture by many phonons alone, into one final structure, and is the coefficient over √(3kT/m), with the density-of-states mass. It leaves out capture through excited or hydrogen-like states, other vibrations, Auger capture and light, so a real one can be far larger. The carrier is taken to be in its band, though many oxides trap holes by themselves. A host's atom between the sites, with an empty site beside it, has sometimes just swung aside by about 1 Å, with its bonds whole. A small v is a vacancy.", "notes_with_values_in_HSE06_unless_they_name_another_method": ["Some of these results are doubtful; see the notes after them."], "band_gap_eV": {"HSE06": 3.21, "DD-r²SCAN": 3.69, "HISS": 4.06, "r²SCAN": 2.36}, "level_above_valence_band_eV": {"HSE06": 2.87, "DD-r²SCAN": 3.02, "HISS": 3.3, "r²SCAN": 2.21}, "distance_between_the_minima_u½Å": {"HSE06": 2.78, "DD-r²SCAN": 2.96, "HISS": 3.06, "r²SCAN": 2.75}, "longest_move_of_an_atom_Å": {"HSE06": 0.54, "DD-r²SCAN": 0.57, "HISS": 0.58, "r²SCAN": 0.53}, "part_of_each_relaxation_energy_from_ions_beyond_the_cell_eV": 0.14, "states": [{"charge": 2, "net_spin_μB": 0, "structure_in_HSE06": "One O lies on a 4-fold site of N, with 1 Ge at 1.90 Å and 3 Ga at 2.10 to 2.13 Å. One Ge lies on a 4-fold site of Ga, with 3 N at 1.85 to 1.86 Å and 1 O at 1.90 Å. Those two atoms are 1.90 Å apart.", "relaxation_energy_eV": {"HSE06": 1.63, "DD-r²SCAN": 1.73, "HISS": 1.86, "r²SCAN": 1.52}, "phonon_energy_meV": {"HSE06": 53, "DD-r²SCAN": 53, "HISS": 55, "r²SCAN": 51}, "Huang_Rhys_factor": {"HSE06": 30.0, "DD-r²SCAN": 31.0, "HISS": 33.0, "r²SCAN": 28.0}}, {"charge": 1, "net_spin_μB": 1, "structure_in_HSE06": "One O lies 0.42 Å from a 4-fold site of N, with 3 Ga at 1.93 Å and 1 Ge at 2.45 Å. One Ge lies on a 4-fold site of Ga, with 3 N at 1.91 Å and 1 O at 2.45 Å. Those two atoms are 2.45 Å apart.", "relaxation_is_a_rough_one_from_an_extended_curve_in": "HSE06, DD-r²SCAN, HISS and r²SCAN", "relaxation_energy_eV": {"HSE06": 1.18, "DD-r²SCAN": 1.14, "HISS": 1.4, "r²SCAN": 1.04}, "phonon_energy_meV": {"HSE06": 35, "DD-r²SCAN": 36, "HISS": 37, "r²SCAN": 34}, "Huang_Rhys_factor": {"HSE06": 31.0, "DD-r²SCAN": 29.0, "HISS": 36.0, "r²SCAN": 28.0}}], "electron_capture": {"reaction": "Ge_Ga–O_N(+2) + e⁻ → Ge_Ga–O_N(+1)", "centre": "attractive", "energy_released_eV": {"HSE06": 0.35, "DD-r²SCAN": 0.67, "HISS": 0.76, "r²SCAN": 0.16}, "barrier_rests_on_an_extended_curve_in": "HSE06, DD-r²SCAN, HISS and r²SCAN", "barrier_on_the_curves_eV": {"DD-r²SCAN": 0.08}, "Marcus's_barrier_eV": {"HSE06": 0.2, "DD-r²SCAN": 0.1, "HISS": 0.12, "r²SCAN": 0.25}, "absorbed_light_that_frees_the_carrier_eV": {"HSE06": 1.98, "DD-r²SCAN": 2.4, "HISS": 2.62, "r²SCAN": 1.68}, "doubts_on_the_cross_section": "An attractive centre often captures much faster through its hydrogen-like states. A value over 2.1e-13 cm² passes what s-wave scattering allows at 300 K, so it only shows that the capture is very fast.", "direct_multiphonon_cross_section_at_300_K_cm²": {"HSE06": 7.7e-15, "DD-r²SCAN": 7.4e-13, "HISS": 1.9e-13, "r²SCAN": 9.5e-16}, "its_range_among_the_hybrids_in_decades": 2.0, "in_HSE06": {"coupling_eV_per_u½Å": 0.28, "coupling_taken_at": "Ge_Ga–O_N(+1)", "Sommerfeld_factor_at_300_K": 15.0, "coefficient_at_300_K_cm³_per_s": 2e-07, "cross_section_cm²": {"150 K": 6.2e-16, "450 K": 2.9e-14}, "its_activation_energy_near_300_K_eV": 0.1}}, "hole_capture": {"reaction": "Ge_Ga–O_N(+1) + h⁺ → Ge_Ga–O_N(+2)", "centre": "repulsive", "energy_released_eV": {"HSE06": 2.87, "DD-r²SCAN": 3.02, "HISS": 3.3, "r²SCAN": 2.21}, "Marcus's_barrier_eV": {"HSE06": 0.38, "DD-r²SCAN": 0.44, "HISS": 0.43, "r²SCAN": 0.17}, "emitted_light_eV": {"HSE06": 1.23, "DD-r²SCAN": 1.29, "HISS": 1.44, "r²SCAN": 0.69}, "its_width_at_0_K_eV": {"HSE06": 0.57, "DD-r²SCAN": 0.55, "HISS": 0.56, "r²SCAN": 0.54}, "direct_multiphonon_cross_section_at_300_K_cm²": {"HSE06": 3.7e-21, "DD-r²SCAN": 9.8e-22, "HISS": 1.6e-22, "r²SCAN": 4.5e-19}, "its_range_among_the_hybrids_in_decades": 1.4, "in_HSE06": {"coupling_eV_per_u½Å": 0.037, "coupling_taken_at": "Ge_Ga–O_N(+1)", "Sommerfeld_factor_at_300_K": 0.0056, "coefficient_at_300_K_cm³_per_s": 3.7e-14, "cross_section_cm²": {"150 K": 9.5e-23, "450 K": 4.3e-20}, "its_activation_energy_near_300_K_eV": 0.15}}, "agreement_between_methods": {"the_level_lies": {"in the gap's upper half": "HSE06, DD-r²SCAN, HISS and r²SCAN"}, "the_lower_barrier_on_the_curves_is": {"the electron's": "HSE06, DD-r²SCAN and HISS", "the hole's": "r²SCAN"}, "the_electron's_capture_is": {"not inverted": "HSE06, DD-r²SCAN, HISS and r²SCAN"}, "the_hole's_capture_is": {"inverted": "HSE06, DD-r²SCAN, HISS and r²SCAN"}, "range_of_λ_among_the_hybrids_as_percent_of_its_mean": 15}, "atoms_in_HSE06": {"orbital_that_takes_the_carrier": "By Löwdin's projections at x = 0.6 and one k-point, which can make like atoms differ, it has 34% on Ge1 (mostly p), 12% on O1 (mostly p), 7% on N3 (mostly p), 6% on N2 (mostly p) and 6% on N1 (mostly p), and 6% on the half of the atoms that is furthest from the defect.", "bonds_and_near_distances_that_change_most_Å_from_+2_to_+1": ["O1–Ge1 1.903 → 2.450", "Ga3–O1 2.133 → 1.933", "Ga2–O1 2.105 → 1.928", "Ga1–O1 2.104 → 1.928", "N1–Ge1 1.849 → 1.906", "N2–Ge1 1.849 → 1.906"], "columns": "atom | place at x = 0, in Å from the defect's middle | move to x = 1, in Å | moments at x = 0 and 1, in μB | Bader charges likewise", "nearest_atoms": ["O1 | 0.78 -0.45 -0.31 | 0.43 -0.25 -0.19 | 0.00 0.16 | -1.35 -1.35", "Ge1 | -0.78 0.45 0.31 | 0.00 0.00 0.02 | 0.00 0.38 | 2.17 1.59", "N1 | -2.24 -0.48 -0.33 | -0.08 0.02 0.01 | 0.00 0.08 | -1.67 -1.66", "N2 | -0.71 2.18 -0.33 | -0.06 0.06 0.01 | 0.00 0.08 | -1.67 -1.66", "N3 | -0.71 0.41 2.17 | -0.06 0.04 0.08 | 0.00 0.09 | -1.67 -1.66", "Ga1 | 2.56 0.48 0.33 | 0.01 -0.06 -0.04 | 0.00 0.01 | 1.71 1.74", "Ga2 | 0.87 -2.45 0.33 | 0.05 0.02 -0.04 | 0.00 0.01 | 1.71 1.74", "Ga3 | 0.87 -0.50 -2.44 | 0.05 -0.03 0.04 | 0.00 0.01 | 1.71 1.74"]}, "curves_in_HSE06": {"columns": "x | Q in u½Å | the cell's energy in eV above its own minimum, of Ge_Ga–O_N(+2) | of Ge_Ga–O_N(+1). Brackets mark a point that the curve leaves out, as one charge's electrons are changing their state there or before it, and a dash one that wasn't obtained.", "points": ["-0.74 | -2.05 | 2.674 | (3.038)", "-0.59 | -1.64 | 1.462 | (1.837)", "-0.43 | -1.19 | 0.651 | (1.032)", "-0.26 | -0.72 | 0.209 | (0.587)", "0.00 | 0.00 | 0.000 | (0.342)", "0.20 | 0.56 | 0.088 | (0.332)", "0.40 | 1.11 | 0.314 | (0.290)", "0.60 | 1.67 | 0.637 | 0.162", "0.80 | 2.22 | 1.034 | 0.044", "1.00 | 2.78 | 1.490 | 0.000", "1.36 | 3.78 | 2.419 | 0.147", "1.73 | 4.81 | 3.477 | 0.584", "2.15 | 5.98 | 4.743 | 1.383", "2.61 | 7.24 | (6.180) | 2.609"]}, "host_crystal": {"primitive_cell_Å": ["3.1839 0.0000 0.0000", "-1.5920 2.7574 0.0000", "0.0000 0.0000 5.1846"], "supercell_matrix": [[3, -1, 1], [-2, -3, 2], [1, -2, -2]], "nearest_image_Å": 12.6, "means_over_directions_in_r²SCAN": {"optical_permittivity": 5.43, "static_permittivity": 9.95, "mean_longitudinal_optical_phonon_meV": 91}, "masses_of_one_band_and_valley_in_HSE06": {"electron": {"density_of_states": 0.2, "harmonic_mean": 0.2}, "hole": {"density_of_states": 1.4, "harmonic_mean": 0.51}}}, "notes_on_the_results": {"notes_with_values_in_HSE06_unless_they_name_another_method": ["Ge_Ga–O_N(+1) is never the lowest charge (a negative U), by at least 0.24 eV: +2 and 0 are equal at 2.63 eV from the valence band's edge.", "In the search for starts this pair at +2 and +1 lay above its separated parts at every Fermi level, so there it isn't bound, and would last only while they can't move."]}, "run_times": ["HSE06 relaxation and search for lower electronic states in our DFT code, 3 runs (156 atoms): 21 to 24 s each on one H100.", "HSE06 in our DFT code: both charges' relaxations, the points of both curves, and the searches for lower electronic states (156 atoms): 200 s on one H100.", "HSE06 relaxation of the perfect supercell, and band edges in the primitive cell, in our DFT code (156 atoms): 16 s on one H200.", "HSE06 electron–phonon couplings with the band edges in our DFT code (156 atoms): 92 s on one H100.", "DD-r²SCAN in our DFT code: both charges' relaxations, the points of both curves, and the searches for lower electronic states (156 atoms): 217 s on one H100.", "DD-r²SCAN relaxation of the perfect supercell, and band edges in the primitive cell, in our DFT code (156 atoms): 14 s on one H200.", "HISS in our DFT code: both charges' relaxations, the points of both curves, and the searches for lower electronic states (156 atoms): 326 s on one H100.", "HISS relaxation of the perfect supercell, and band edges in the primitive cell, in our DFT code (156 atoms): 27 s on one H200.", "r²SCAN in our DFT code: both charges' relaxations, the points of both curves, and the searches for lower electronic states (156 atoms): 955 s on 32 vCPUs (AMD EPYC 9755).", "r²SCAN relaxation of the perfect supercell, and band edges in the primitive cell, in our DFT code (156 atoms): 72 s on 32 vCPUs (Intel Xeon)."]}